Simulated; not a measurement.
{"formula": "Cs3SrCd2Br9", "space_group": "P-3m1", "property": "electric field gradients and quadrupole couplings", "method": {"name": "r²SCAN+rVV10", "program": "dft", "known_error": "In our tests on 74 crystals, 83 quadrupole couplings of various elements lay typically 10% from the measured ones, and within 25% four times in five, though small ones can be far off."}, "notes": ["The gradients are for atoms at rest. Vzz is the tensor's principal value of largest size. A coupling is the size of eQVzz/h, for the isotope's tabulated quadrupole moment Q (Stone, IAEA, INDC(NDS)-0833, 2021). A site's number counts its element's sites in the structure's order.", "The remaining notes are on the crystal's structure and ground state.", "The gap of a halide in r²SCAN+rVV10 is typically 25 to 35% too narrow, by our tests."], "values": {"sites": {"Cs1": {"Vzz_1e21_V_per_m2": 0.28, "asymmetry": 0.0, "isotope": "133Cs", "quadrupole_coupling_size_MHz": 0.023, "highest_NQR_line_MHz": 0.005}, "Cs2": {"Vzz_1e21_V_per_m2": 0.06, "asymmetry": 0.0, "isotope": "133Cs", "quadrupole_coupling_size_MHz": 0.005, "highest_NQR_line_MHz": 0.0011}, "Sr": {"Vzz_1e21_V_per_m2": -0.58, "asymmetry": 0.0, "isotope": "87Sr", "quadrupole_coupling_size_MHz": 4.3, "highest_NQR_line_MHz": 0.717}, "Cd": {"Vzz_1e21_V_per_m2": 0.196, "asymmetry": 0.0}, "Br1": {"Vzz_1e21_V_per_m2": 26.9, "asymmetry": 0.01, "Vzz_axis": "towards a neighbouring Cd", "isotope": "79Br", "quadrupole_coupling_size_MHz": 201, "highest_NQR_line_MHz": 100}, "Br2": {"Vzz_1e21_V_per_m2": 15.6, "asymmetry": 0.02, "Vzz_axis": "along its bonds to Cd and Sr", "isotope": "79Br", "quadrupole_coupling_size_MHz": 117, "highest_NQR_line_MHz": 58.4}}}, "structure": {"cell": {"a": 7.942, "c": 9.773}, "sites": [["Cs", "1a", 0, 0, 0], ["Cs", "2d", "1/3", "2/3", 0.3261], ["Sr", "1b", 0, 0, 0.5], ["Cd", "2d", "1/3", "2/3", 0.8423], ["Br", "3e", 0.5, 0, 0], ["Br", "6i", 0.1728, 0.8272, 0.6776]], "relaxed_in": "r²SCAN+rVV10", "starting_structure": "a calculated one from the Alexandria database"}, "ground_state": {"method": "r²SCAN+rVV10", "program": "dft", "energy_above_hull_meV_per_atom": 26, "magnetic_order": "none"}, "notes_on_the_results": {"notes": ["By Löwdin's projections, Br1's p orbital along the axis of Vzz holds 1.78 electrons, and the two across it 1.90 each on average; Br2's p orbital along the axis of Vzz holds 1.78 electrons, and the two across it 1.87 each on average. These counts move charge from anions to cations, so they compare only between sites with like neighbours, and to about 0.03 electron. In our tests an imbalance of under 0.2 electron followed the gradient poorly."]}, "run_times": {"this_property": ["r²SCAN+rVV10 single point with electric field gradients (15 atoms, 100 k-points): 12 s on 16 vCPUs (Intel Xeon).", "r²SCAN+rVV10 single point (15 atoms, 100 k-points): 10 s on 16 vCPUs (Intel Xeon).", "Together these used 5.9 vCPU-minutes."]}}